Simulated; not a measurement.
{"formula": "Sr3Au2In9", "space_group": "Immm", "property": "orbital make-up of the electronic states", "method": {"name": "r²SCAN, with Löwdin's projections of the states", "program": "our DFT code", "known_error": "In our tests on 61 crystals, our DFT code and VASP agreed within 0.05 eV on a centre and 1 point on a share nine times in ten, but another choice of orbitals often changes a share by 10 to 60% of itself, and typically moves a centre by 0.1 eV, or by 0.3 for an early metal's d and 0.7 for a metal's p."}, "notes": ["Our DFT code projects the states on free atoms' orbitals, made orthogonal by Löwdin's method, and our own script averages over energy, so counts and shares are approximate.", "A shell's centre is the mean energy of the middle 80% of its filled states, over all its element's atoms, and its marks are the means around their 10% and 90% points. Its count includes its share of the bonds, so a formally empty shell has one too.", "Energies are from the Fermi level, and states are counted down to −12 eV, or −17 for In 5s and In 5p. A shell may have gaps between its marks, so its centre is a mean and needn't be a level. Weight in a distant band can pull a mark far out, and the centre too.", "Densities of states are of both spins, and are converged to about 5%, except beside narrow peaks and in dips. Those at the Fermi level are averaged over about 0.1 eV, so beside a steep edge they take in its tail.", "The rest of the states lies in shells that aren't named, such as most elements' outer s, or in no orbital, as between the atoms. Most metals' empty p shells aren't projected on, so their neighbours' counts and shares take in part of that weight.", "The empty d shell of Sr is projected on for the shares, and not for the counts.", "The d shell of Sr is wide enough to take in part of the neighbours' states, so its weight at the Fermi level can be too high.", "These states are calculated without spin–orbit coupling, which would split Au 5d and In 5p."], "structure": {"cell": {"a": 4.801, "b": 11.097, "c": 13.819}, "sites": [["Sr", "2a", 0, 0, 0], ["Sr", "4i", 0, 0, 0.3123], ["Au", "4h", 0, 0.1979, 0.5], ["In", "2d", 0.5, 0, 0.5], ["In", "8l", 0, 0.2821, 0.135], ["In", "8l", 0, 0.3681, 0.3432]], "relaxed_in": "r²SCAN", "starting_structure": "a calculated one from the Alexandria database"}, "values": {"filled_shells": {"Au 5d": {"electrons_per_atom": 9.7, "centre_eV": -4.75, "lower_mark_eV": -5.6, "upper_mark_eV": -3.6}, "In 5s": {"electrons_per_atom": 1.2, "centre_eV": -5.74, "lower_mark_eV": -8.5, "upper_mark_eV": -1.9}, "In 5p": {"electrons_per_atom": 2.3, "centre_eV": -2.86, "lower_mark_eV": -6.9, "upper_mark_eV": -0.6}}, "states_at_the_fermi_level_per_eV_per_atom": 0.32, "mean_states_per_eV_per_atom_in_ranges_from_the_fermi_level": {"−1.5 to 0 eV": 0.43, "−0.3 to 0 eV": 0.33, "0 to 0.3 eV": 0.32, "0 to 1.5 eV": 0.35}, "shares_at_the_fermi_level_percent": {"In 5p": 50, "Sr 4d": 24, "In 5s": 13, "Au 5d": 3, "the rest": 9}, "states_at_the_fermi_level_per_eV_per_atom_of_its_element": {"Sr 4d": 0.36, "Au 5d": 0.075, "In 5s": 0.066, "In 5p": 0.24}}, "ground_state": {"method": "r²SCAN", "program": "our DFT code", "energy_above_hull_meV_per_atom": 50, "magnetic_order": "none"}, "notes_on_the_results": {"notes": ["Within 1.5 eV of the Fermi level the density of states, per eV and atom and averaged over about 0.1 eV, is highest (0.55) at −1.15 eV. Within 1.5 eV of the Fermi level it is lowest (0.31) at +0.45 eV."]}, "run_times": {"this_property": ["Our DFT code, r²SCAN single point with density of states, 2 runs (14 atoms, 8×8×8 k-mesh, 15×15×15 k-mesh for the density of states): 2.1 to 2.7 min each on 16 vCPUs (AMD EPYC).", "Of these, the runs added for the analysis of the shells (methods run: r²SCAN) used 34 vCPU-minutes.", "Of these, the runs added for the analysis of the Fermi level (methods run: r²SCAN) used 43 vCPU-minutes.", "A calculation may also rest on runs that weren't added for it."]}}